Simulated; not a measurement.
{"formula": "K2TiF6", "space_group": "P-3m1", "property": "Seebeck coefficient against doping and temperature", "of": {"carriers": "electrons"}, "method": {"name": "Boltzmann equation at a constant relaxation time, on r²SCAN's bands with spin–orbit coupling", "program": "The DFT code and BoltzTraP2 26.3.1", "known_error": "In our only tests with gaps over 1 eV in r²SCAN, on three oxides and TiCoSb, whose gaps reach 2.2 eV, it fell short of all 14 measured coefficients, typically by a third."}, "notes": ["BoltzTraP2 interpolated the bands from 63 k-points that symmetry leaves distinct, and misses further points near the edges by about 2 meV.", "Each mass is that of one parabolic band with as many electrons and the same conductivity or Seebeck coefficient.", "The values without an axis are for grains of all orientations side by side.", "While one sign of carrier conducts, the coefficient depends on how the relaxation time changes with energy, and not on its length. The second set of values has scattering in proportion to the density of states, which in doped crystals missed measurements by more, nearly always falling short, and sometimes had the wrong sign.", "Doping only moves the Fermi level in the static crystal's bands, which is crude at 10²¹ per cm³. Phonon drag and polarons are left out, and whether the crystal can be so doped or so heated isn't calculated.", "The remaining notes are on the crystal's structure and ground state.", "The gap of a halide in r²SCAN is typically 25 to 35% too narrow, by our tests."], "caution": "Some of these results are doubtful; see the notes after them.", "values": {"net_doping_per_cm3": [1e+18, 1e+19, 1e+20, 1e+21], "seebeck_coefficient_microvolt_per_K": {"300 K": [-884, -686, -487, -290], "600 K": [-914, -716, -518, -318], "900 K": [-921, -723, -524, -324]}, "seebeck_coefficient_with_scattering_by_density_of_states_microvolt_per_K": {"300 K": [-817, -618, -421, -229], "600 K": [-893, -694, -496, -298], "900 K": [-912, -714, -515, -316]}, "seebeck_coefficient_by_axis_microvolt_per_K": {"a": {"300 K": [-893, -695, -496, -298], "600 K": [-918, -720, -521, -322], "900 K": [-923, -725, -526, -326]}, "c": {"300 K": [-841, -643, -444, -246], "600 K": [-891, -692, -494, -295], "900 K": [-908, -709, -511, -311]}}, "conductivity_over_relaxation_time_1e18_per_ohm_m_s": {"300 K": [0.00075, 0.0075, 0.075, 0.72], "600 K": [0.00043, 0.0043, 0.043, 0.42], "900 K": [0.0003, 0.003, 0.03, 0.29]}, "conductivity_over_relaxation_time_by_axis_1e18_per_ohm_m_s": {"a": {"300 K": [0.00093, 0.0093, 0.093, 0.9], "600 K": [0.00056, 0.0056, 0.056, 0.55], "900 K": [0.0004, 0.004, 0.04, 0.39]}, "c": {"300 K": [0.00039, 0.0039, 0.039, 0.36], "600 K": [0.00017, 0.0017, 0.017, 0.16], "900 K": [0.00011, 0.0011, 0.011, 0.11]}}, "fermi_level_above_the_conduction_band_bottom_eV": {"300 K": [-0.21, -0.15, -0.09, -0.03], "600 K": [-0.48, -0.36, -0.24, -0.12], "900 K": [-0.75, -0.57, -0.39, -0.21]}, "conductivity_mass_in_electron_masses": {"300 K": [37, 38, 38, 39], "600 K": [65, 65, 65, 67], "900 K": [94, 94, 94, 96]}, "seebeck_mass_in_electron_masses": {"300 K": [21, 21, 21, 20], "600 K": [13, 13, 13, 13], "900 K": [9.2, 9.2, 9.1, 8.9]}, "highest_power_factor_over_relaxation_time_1e10_W_per_m_K2_s": {"300 K": 6.1, "600 K": 4.3, "900 K": 3.1}, "doping_at_that_power_factor_per_cm3": {"300 K": 1e+21, "600 K": 1e+21, "900 K": 1e+21}, "seebeck_coefficient_at_that_power_factor_microvolt_per_K": {"300 K": -290, "600 K": -318, "900 K": -324}, "gap_of_these_bands_eV": 5.47}, "structure": {"cell": {"a": 5.7, "c": 4.603}, "sites": [["K", "2d", "1/3", "2/3", 0.2998], ["Ti", "1a", 0, 0, 0], ["F", "6i", 0.1576, 0.8424, 0.7735]], "relaxed_in": "r²SCAN", "starting_structure": "a measured one from the Crystallography Open Database"}, "ground_state": {"method": "r²SCAN", "program": "dft", "energy_above_hull_meV_per_atom": 0, "magnetic_order": "none"}, "notes_on_the_results": {"notes": ["The electrons are so heavy that they may hop rather than move in bands, which the calculation assumes.", "The bands have a gap of 5.47 eV, against a gap of 5.47 eV without spin–orbit coupling.", "Within 0.3 eV of their bottom, the conduction bands have minima at Γ (one valley), at A (one valley, 0.04 eV higher) and at Γ (one valley, 0.08 eV higher). Valleys with a barrier of under 15 meV between them count as one.", "The highest power factor is sought among the dopings of 10¹⁷ to 10²¹ per cm³ that give the coefficient the carriers' own sign, and leave the Fermi level within 0.5 eV of the gap. At 300, 600 and 900 K it is still rising at one of those limits."]}, "run_times": {"this_property": ["r²SCAN+SOC single point with band energies, 2 runs (9 atoms, 80 k-points): 8 s (bands at 51 k-points) and 9 s (bands at 48 k-points) on 16 vCPUs (AMD EPYC).", "BoltzTraP2, band interpolation and Boltzmann transport (9 atoms, 13 bands, 63 irreducible k-points): 7 s on 4 vCPUs (AMD EPYC).", "BoltzTraP2, band interpolation and search for valleys (9 atoms, 13 bands, 63 irreducible k-points): 3 s on 4 vCPUs (AMD EPYC).", "Together these used 5.2 vCPU-minutes."]}}